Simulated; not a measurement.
{"formula": "WC", "space_group": "P-6m2", "property": "the elastic constants, and the bulk, shear and Young's moduli", "method": {"name": "small strains, starting from the crystal as relaxed in r²SCAN+D3", "program": "our DFT code", "run_in": "r²SCAN+D3", "as_run": ["Our DFT code strained the relaxed crystal, in r²SCAN+D3."], "in_general": "The cell is strained slightly along each independent direction, its atoms are relaxed, and the elastic constants are read from the stresses, in the ground state's own method and magnetic order. The moduli are Hill's means for a dense polycrystal at 0 K. They say how a perfect crystal gives at first, and nothing of when it yields or breaks. Our DFT code, VASP or ABINIT gives the forces and stresses, and our own scripts fit the constants to them. Outside our DFT code they also relax the atoms, and they correct VASP's stress for its cutoff."}, "notes": ["Our DFT code strained the relaxed crystal, in r²SCAN+D3."], "values": {"bulk_modulus_in_GPa": 412, "shear_modulus_in_GPa": 303, "Young's_modulus_in_GPa": 731}, "structure": {"cell": {"a": 2.904, "c": 2.829}, "sites": [["W", "1a", 0, 0, 0], ["C", "1d", "1/3", "2/3", 0.5]], "relaxed_in": "r²SCAN+D3", "starting_structure": "a measured one from the Crystallography Open Database"}, "notes_on_the_results": {"notes": ["Elastic constants in GPa (atoms relaxed under strains of about 2%, x along a and y in the plane of a and b): C₁₁ = 751, C₁₂ = 247, C₁₃ = 178, C₃₃ = 1017, C₄₄ = 324.", "A polycrystal, by Hill's mean: bulk modulus 412 GPa, shear modulus 303 GPa, Young's modulus 731 GPa, Poisson's ratio 0.20."]}, "run_times": {"this_calculation": ["Our DFT code, r²SCAN+D3 relaxation in a fixed cell for the elastic constants, 4 runs (2 atoms, 22,736 k-points): from 6 s (1 step) to 3.2 min (4 steps) on 16 vCPUs (Intel Xeon), summing to 4.1 min."]}}